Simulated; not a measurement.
{"formula": "Ga9As8N", "space_group": "P1", "property": "electric field gradients and quadrupole couplings", "method": {"name": "r²SCAN", "program": "dft", "known_error": "In our tests on 74 crystals, 83 quadrupole couplings of various elements lay typically 10% from the measured ones, and within 25% four times in five, though small ones can be far off."}, "notes": ["The gradients are for atoms at rest. Vzz is the tensor's principal value of largest size. A coupling is the size of eQVzz/h, for the isotope's tabulated quadrupole moment Q (Stone, IAEA, INDC(NDS)-0833, 2021). A site's number counts its element's sites in the structure's order."], "caution": "Some of these results are doubtful; see the notes after them.", "values": {"sites": {"Ga1": {"Vzz_1e21_V_per_m2": -2.51, "asymmetry": 0.72, "isotope": "69Ga", "quadrupole_coupling_size_MHz": 10.4, "highest_NQR_line_MHz": 5.63}, "Ga2": {"Vzz_1e21_V_per_m2": -0.78, "asymmetry": 0.78, "isotope": "69Ga", "quadrupole_coupling_size_MHz": 3.21, "highest_NQR_line_MHz": 1.76}, "Ga3": {"Vzz_1e21_V_per_m2": 1.17, "asymmetry": 0.4, "isotope": "69Ga", "quadrupole_coupling_size_MHz": 4.86, "highest_NQR_line_MHz": 2.49}, "Ga4": {"Vzz_1e21_V_per_m2": -0.92, "asymmetry": 0.77, "isotope": "69Ga", "quadrupole_coupling_size_MHz": 3.81, "highest_NQR_line_MHz": 2.09}, "Ga5": {"Vzz_1e21_V_per_m2": -1.28, "asymmetry": 0.32, "isotope": "69Ga", "quadrupole_coupling_size_MHz": 5.31, "highest_NQR_line_MHz": 2.7}, "Ga6": {"Vzz_1e21_V_per_m2": -2.0, "asymmetry": 0.27, "isotope": "69Ga", "quadrupole_coupling_size_MHz": 8.27, "highest_NQR_line_MHz": 4.18}, "Ga7": {"Vzz_1e21_V_per_m2": -1.95, "asymmetry": 0.8, "isotope": "69Ga", "quadrupole_coupling_size_MHz": 8.05, "highest_NQR_line_MHz": 4.43}, "Ga8": {"Vzz_1e21_V_per_m2": -1.67, "asymmetry": 0.9, "isotope": "69Ga", "quadrupole_coupling_size_MHz": 6.89, "highest_NQR_line_MHz": 3.88}, "Ga9": {"Vzz_1e21_V_per_m2": 2.9, "asymmetry": 0.22, "isotope": "69Ga", "quadrupole_coupling_size_MHz": 12.0, "highest_NQR_line_MHz": 6.04}, "Ga10": {"Vzz_1e21_V_per_m2": -1.56, "asymmetry": 0.7, "isotope": "69Ga", "quadrupole_coupling_size_MHz": 6.44, "highest_NQR_line_MHz": 3.48}, "Ga11": {"Vzz_1e21_V_per_m2": -1.4, "asymmetry": 0.27, "isotope": "69Ga", "quadrupole_coupling_size_MHz": 5.79, "highest_NQR_line_MHz": 2.93}, "Ga12": {"Vzz_1e21_V_per_m2": 1.0, "asymmetry": 0.62, "isotope": "69Ga", "quadrupole_coupling_size_MHz": 4.12, "highest_NQR_line_MHz": 2.19}, "Ga13": {"Vzz_1e21_V_per_m2": -2.16, "asymmetry": 0.78, "isotope": "69Ga", "quadrupole_coupling_size_MHz": 8.91, "highest_NQR_line_MHz": 4.89}, "Ga14": {"Vzz_1e21_V_per_m2": 1.71, "asymmetry": 0.52, "isotope": "69Ga", "quadrupole_coupling_size_MHz": 7.08, "highest_NQR_line_MHz": 3.7}, "Ga15": {"Vzz_1e21_V_per_m2": 1.3, "asymmetry": 0.73, "isotope": "69Ga", "quadrupole_coupling_size_MHz": 5.38, "highest_NQR_line_MHz": 2.92}, "Ga16": {"Vzz_1e21_V_per_m2": -2.89, "asymmetry": 0.1, "isotope": "69Ga", "quadrupole_coupling_size_MHz": 11.9, "highest_NQR_line_MHz": 5.98}, "Ga17": {"Vzz_1e21_V_per_m2": -0.8, "asymmetry": 1.0, "isotope": "69Ga", "quadrupole_coupling_size_MHz": 3.32, "highest_NQR_line_MHz": 1.92}, "Ga18": {"Vzz_1e21_V_per_m2": -2.45, "asymmetry": 0.47, "isotope": "69Ga", "quadrupole_coupling_size_MHz": 10.1, "highest_NQR_line_MHz": 5.25}, "Ga19": {"Vzz_1e21_V_per_m2": -0.53, "asymmetry": 0.4, "isotope": "69Ga", "quadrupole_coupling_size_MHz": 2.2, "highest_NQR_line_MHz": 1.13}, "Ga20": {"Vzz_1e21_V_per_m2": -0.92, "asymmetry": 0.74, "isotope": "69Ga", "quadrupole_coupling_size_MHz": 3.8, "highest_NQR_line_MHz": 2.06}, "Ga21": {"Vzz_1e21_V_per_m2": 1.65, "asymmetry": 0.1, "isotope": "69Ga", "quadrupole_coupling_size_MHz": 6.83, "highest_NQR_line_MHz": 3.42}, "Ga22": {"Vzz_1e21_V_per_m2": -4.05, "asymmetry": 0.64, "isotope": "69Ga", "quadrupole_coupling_size_MHz": 16.7, "highest_NQR_line_MHz": 8.92}, "Ga23": {"Vzz_1e21_V_per_m2": 2.43, "asymmetry": 0.91, "isotope": "69Ga", "quadrupole_coupling_size_MHz": 10.0, "highest_NQR_line_MHz": 5.68}, "Ga24": {"Vzz_1e21_V_per_m2": 0.76, "asymmetry": 0.84, "isotope": "69Ga", "quadrupole_coupling_size_MHz": 3.12, "highest_NQR_line_MHz": 1.73}, "Ga25": {"Vzz_1e21_V_per_m2": 0.77, "asymmetry": 0.9, "isotope": "69Ga", "quadrupole_coupling_size_MHz": 3.19, "highest_NQR_line_MHz": 1.8}, "Ga26": {"Vzz_1e21_V_per_m2": -1.35, "asymmetry": 0.67, "isotope": "69Ga", "quadrupole_coupling_size_MHz": 5.59, "highest_NQR_line_MHz": 3.0}, "Ga27": {"Vzz_1e21_V_per_m2": -1.47, "asymmetry": 0.78, "isotope": "69Ga", "quadrupole_coupling_size_MHz": 6.07, "highest_NQR_line_MHz": 3.33}, "As1": {"Vzz_1e21_V_per_m2": -5.64, "asymmetry": 0.38, "Vzz_axis": "at 25° to its shortest bond (to Ga)", "isotope": "75As", "quadrupole_coupling_size_MHz": 42.4, "highest_NQR_line_MHz": 21.7}, "As2": {"Vzz_1e21_V_per_m2": 5.06, "asymmetry": 0.12, "Vzz_axis": "at 87° to its shortest bond (to Ga)", "isotope": "75As", "quadrupole_coupling_size_MHz": 38.1, "highest_NQR_line_MHz": 19.1}, "As3": {"Vzz_1e21_V_per_m2": -2.34, "asymmetry": 0.81, "Vzz_axis": "at 27° to its shortest bond (to Ga)", "isotope": "75As", "quadrupole_coupling_size_MHz": 17.6, "highest_NQR_line_MHz": 9.69}, "As4": {"Vzz_1e21_V_per_m2": -2.21, "asymmetry": 0.79, "Vzz_axis": "at 27° to its shortest bond (to Ga)", "isotope": "75As", "quadrupole_coupling_size_MHz": 16.6, "highest_NQR_line_MHz": 9.13}, "As5": {"Vzz_1e21_V_per_m2": 3.79, "asymmetry": 0.45, "Vzz_axis": "at 87° to its shortest bond (to Ga)", "isotope": "75As", "quadrupole_coupling_size_MHz": 28.5, "highest_NQR_line_MHz": 14.7}, "As6": {"Vzz_1e21_V_per_m2": -4.19, "asymmetry": 0.22, "Vzz_axis": "at 45° to its shortest bond (to Ga)", "isotope": "75As", "quadrupole_coupling_size_MHz": 31.5, "highest_NQR_line_MHz": 15.9}, "As7": {"Vzz_1e21_V_per_m2": -6.82, "asymmetry": 0.71, "Vzz_axis": "towards a neighbouring Ga", "isotope": "75As", "quadrupole_coupling_size_MHz": 51.3, "highest_NQR_line_MHz": 27.7}, "As8": {"Vzz_1e21_V_per_m2": 4.33, "asymmetry": 0.76, "Vzz_axis": "at 75° to its shortest bond (to Ga)", "isotope": "75As", "quadrupole_coupling_size_MHz": 32.6, "highest_NQR_line_MHz": 17.8}, "As9": {"Vzz_1e21_V_per_m2": 3.62, "asymmetry": 0.64, "Vzz_axis": "at 86° to its shortest bond (to Ga)", "isotope": "75As", "quadrupole_coupling_size_MHz": 27.2, "highest_NQR_line_MHz": 14.5}, "As10": {"Vzz_1e21_V_per_m2": 2.03, "asymmetry": 0.87, "Vzz_axis": "at 65° to its shortest bond (to Ga)", "isotope": "75As", "quadrupole_coupling_size_MHz": 15.3, "highest_NQR_line_MHz": 8.53}, "As11": {"Vzz_1e21_V_per_m2": 2.66, "asymmetry": 0.69, "Vzz_axis": "at 89° to its shortest bond (to Ga)", "isotope": "75As", "quadrupole_coupling_size_MHz": 20.0, "highest_NQR_line_MHz": 10.8}, "As12": {"Vzz_1e21_V_per_m2": 2.92, "asymmetry": 0.61, "Vzz_axis": "at 81° to its shortest bond (to Ga)", "isotope": "75As", "quadrupole_coupling_size_MHz": 22.0, "highest_NQR_line_MHz": 11.6}, "As13": {"Vzz_1e21_V_per_m2": 5.73, "asymmetry": 0.92, "Vzz_axis": "at 74° to its shortest bond (to Ga)", "isotope": "75As", "quadrupole_coupling_size_MHz": 43.1, "highest_NQR_line_MHz": 24.4}, "As14": {"Vzz_1e21_V_per_m2": -3.64, "asymmetry": 0.54, "Vzz_axis": "at 22° to its shortest bond (to Ga)", "isotope": "75As", "quadrupole_coupling_size_MHz": 27.3, "highest_NQR_line_MHz": 14.3}, "As15": {"Vzz_1e21_V_per_m2": 3.3, "asymmetry": 0.2, "Vzz_axis": "at 80° to its shortest bond (to Ga)", "isotope": "75As", "quadrupole_coupling_size_MHz": 24.8, "highest_NQR_line_MHz": 12.5}, "As16": {"Vzz_1e21_V_per_m2": 1.74, "asymmetry": 0.71, "Vzz_axis": "at 87° to its shortest bond (to Ga)", "isotope": "75As", "quadrupole_coupling_size_MHz": 13.1, "highest_NQR_line_MHz": 7.07}, "As17": {"Vzz_1e21_V_per_m2": 5.35, "asymmetry": 0.13, "Vzz_axis": "at 82° to its shortest bond (to Ga)", "isotope": "75As", "quadrupole_coupling_size_MHz": 40.2, "highest_NQR_line_MHz": 20.2}, "As18": {"Vzz_1e21_V_per_m2": 3.66, "asymmetry": 0.18, "Vzz_axis": "at 83° to its shortest bond (to Ga)", "isotope": "75As", "quadrupole_coupling_size_MHz": 27.5, "highest_NQR_line_MHz": 13.8}, "As19": {"Vzz_1e21_V_per_m2": -3.88, "asymmetry": 0.32, "Vzz_axis": "at 13° to its shortest bond (to Ga)", "isotope": "75As", "quadrupole_coupling_size_MHz": 29.2, "highest_NQR_line_MHz": 14.8}, "As20": {"Vzz_1e21_V_per_m2": 4.31, "asymmetry": 0.69, "Vzz_axis": "at 89° to its shortest bond (to Ga)", "isotope": "75As", "quadrupole_coupling_size_MHz": 32.4, "highest_NQR_line_MHz": 17.5}, "As21": {"Vzz_1e21_V_per_m2": 4.43, "asymmetry": 0.22, "Vzz_axis": "at 86° to its shortest bond (to Ga)", "isotope": "75As", "quadrupole_coupling_size_MHz": 33.3, "highest_NQR_line_MHz": 16.8}, "As22": {"Vzz_1e21_V_per_m2": 1.76, "asymmetry": 0.5, "Vzz_axis": "at 75° to its shortest bond (to Ga)", "isotope": "75As", "quadrupole_coupling_size_MHz": 13.2, "highest_NQR_line_MHz": 6.87}, "As23": {"Vzz_1e21_V_per_m2": 1.32, "asymmetry": 0.82, "Vzz_axis": "at 80° to its shortest bond (to Ga)", "isotope": "75As", "quadrupole_coupling_size_MHz": 9.94, "highest_NQR_line_MHz": 5.5}, "As24": {"Vzz_1e21_V_per_m2": 3.71, "asymmetry": 0.1, "Vzz_axis": "at 59° to its shortest bond (to Ga)", "isotope": "75As", "quadrupole_coupling_size_MHz": 27.9, "highest_NQR_line_MHz": 14.0}, "N1": {"Vzz_1e21_V_per_m2": 1.46, "asymmetry": 0.25, "isotope": "14N", "quadrupole_coupling_size_MHz": 0.721, "highest_NQR_line_MHz": 0.586}, "N2": {"Vzz_1e21_V_per_m2": -1.04, "asymmetry": 0.95, "isotope": "14N", "quadrupole_coupling_size_MHz": 0.512, "highest_NQR_line_MHz": 0.506}, "N3": {"Vzz_1e21_V_per_m2": 1.39, "asymmetry": 0.61, "isotope": "14N", "quadrupole_coupling_size_MHz": 0.687, "highest_NQR_line_MHz": 0.62}}}, "structure": {"cell": {"a": 8.738, "b": 9.577, "c": 15.166, "alpha": 102.21, "beta": 93.15, "gamma": 111.44}, "sites": [["Ga", "1a", 0, 0, 0], ["Ga", "1a", 0.0046, 0.6582, 0.8853], ["Ga", "1a", 0.0896, 0.2882, 0.7372], ["Ga", "1a", 0.1205, 0.9049, 0.5802], ["Ga", "1a", 0.1643, 0.5388, 0.4265], ["Ga", "1a", 0.1877, 0.1665, 0.278], ["Ga", "1a", 0.2261, 0.8054, 0.1299], ["Ga", "1a", 0.2573, 0.0235, 0.8476], ["Ga", "1a", 0.294, 0.4327, 0.9996], ["Ga", "1a", 0.3456, 0.682, 0.6967], ["Ga", "1a", 0.3835, 0.311, 0.5454], ["Ga", "1a", 0.4175, 0.9386, 0.3897], ["Ga", "1a", 0.4638, 0.5593, 0.2158], ["Ga", "1a", 0.4854, 0.2445, 0.0929], ["Ga", "1a", 0.5207, 0.8473, 0.9508], ["Ga", "1a", 0.591, 0.4618, 0.8207], ["Ga", "1a", 0.6028, 0.0892, 0.6613], ["Ga", "1a", 0.6372, 0.7217, 0.506], ["Ga", "1a", 0.6751, 0.3519, 0.3544], ["Ga", "1a", 0.708, 0.9842, 0.2006], ["Ga", "1a", 0.7164, 0.5787, 0.044], ["Ga", "1a", 0.7902, 0.2898, 0.9124], ["Ga", "1a", 0.8506, 0.8737, 0.7852], ["Ga", "1a", 0.8656, 0.5009, 0.6165], ["Ga", "1a", 0.8986, 0.1303, 0.4706], ["Ga", "1a", 0.9281, 0.7557, 0.3127], ["Ga", "1a", 0.9719, 0.387, 0.1681], ["As", "1a", 0.0083, 0.2695, 0.017], ["As", "1a", 0.0762, 0.5372, 0.7386], ["As", "1a", 0.1216, 0.1606, 0.5854], ["As", "1a", 0.1532, 0.7872, 0.4273], ["As", "1a", 0.2053, 0.4217, 0.2744], ["As", "1a", 0.2256, 0.0581, 0.1243], ["As", "1a", 0.2558, 0.6754, 0.9831], ["As", "1a", 0.3109, 0.2982, 0.8475], ["As", "1a", 0.3348, 0.9309, 0.6985], ["As", "1a", 0.3773, 0.5612, 0.5443], ["As", "1a", 0.4137, 0.1907, 0.3911], ["As", "1a", 0.4494, 0.8161, 0.2366], ["As", "1a", 0.5229, 0.1032, 0.9482], ["As", "1a", 0.574, 0.7101, 0.8096], ["As", "1a", 0.6096, 0.3445, 0.662], ["As", "1a", 0.6349, 0.9725, 0.508], ["As", "1a", 0.6669, 0.5995, 0.35], ["As", "1a", 0.703, 0.238, 0.2014], ["As", "1a", 0.7428, 0.8476, 0.0523], ["As", "1a", 0.8306, 0.1243, 0.7749], ["As", "1a", 0.8618, 0.7545, 0.6235], ["As", "1a", 0.9011, 0.3813, 0.4655], ["As", "1a", 0.9273, 0.0107, 0.3174], ["As", "1a", 0.957, 0.633, 0.1599], ["N", "1a", 0.0321, 0.8857, 0.8789], ["N", "1a", 0.4928, 0.4577, 0.0885], ["N", "1a", 0.7791, 0.4998, 0.917]], "relaxed_in": "r²SCAN", "starting_structure": "a calculated one from the Open Quantum Materials Database"}, "ground_state": {"method": "r²SCAN", "program": "dft", "energy_above_hull_meV_per_atom": 85, "magnetic_order": "none"}, "notes_on_the_results": {"notes": ["By Löwdin's projections, As1's p orbital along the axis of Vzz holds 1.24 electrons, and the two across it 1.19 each on average; As13's p orbital along the axis of Vzz holds 1.18 electrons, and the two across it 1.23 each on average; As7's p orbital along the axis of Vzz holds 1.25 electrons, and the two across it 1.20 each on average. These counts move charge from anions to cations, so they compare only between sites with like neighbours, and to about 0.03 electron. In our tests an imbalance of under 0.2 electron followed the gradient poorly.", "Where the asymmetry is near 1, Vzz's sign and axis say little.", "The remaining notes are on the crystal's structure and ground state.", "In r²SCAN, a gap as narrow as this crystal's is often half the real one, or less."]}, "run_times": {"this_property": ["r²SCAN single point with electric field gradients (54 atoms, 48 k-points): 5.6 min on 16 vCPUs (Intel Xeon).", "r²SCAN single point (54 atoms, 48 k-points): 5.4 min on 16 vCPUs (Intel Xeon).", "Together these used 2.9 vCPU-hours."]}}